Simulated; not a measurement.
{"formula": "WCo2Ir", "space_group": "Ama2", "property": "magnetic ground state among collinear orders", "method": {"name": "r²SCAN", "program": "dft", "known_error": "On metals of V to Ni other than oxides and halides in our tests, it told rightly whether a magnet has a net moment or is an antiferromagnet in 82 of 96, made strong magnets' net moments 14% too large on average, and gave moments to 13 of 22 that have no magnetic order. Its competing phases and elements may have used any of our builds. Put on one zero, their energies agreed within 0.13 meV per atom in nine of ten, but about one magnetic run in fifty ended in another state."}, "notes": ["The moments are spins alone, and a site's is that within a sphere whose radius is about 0.4 of its atom's shortest bond.", "A label such as Co1 counts that element's sites, in the structure's order.", "The values with spin–orbit coupling rest on a further run, with no atom moved and the spins started along c. All the others leave it out.", "r²SCAN puts the magnetic metals Cr, Fe and Co too low in energy beside many of their compounds, so one that has been made can seem unstable, most of all where that element is among its competing phases.", "Plain r²SCAN's moments in the antiferromagnetic metals that we tested were about right where the measured ones are large, but 1 to 2 μB too high where those are about 2 μB or less. Plain r²SCAN also gives moments, small or large, to many metals that have no magnetic order."], "caution": "Some of these results are doubtful; see the notes after them.", "structure": {"cell": {"a": 4.243, "b": 9.183, "c": 5.214}, "sites": [["W", "4b", 0.25, 0.1688, 0], ["Co", "4b", 0.25, 0.1636, 0.4871], ["Co", "4b", 0.25, 0.4188, 0.7442], ["Ir", "4b", 0.25, 0.4132, 0.2357]], "relaxed_in": "r²SCAN", "starting_structure": "a calculated one from the Open Quantum Materials Database"}, "values": {"magnetic_order": "antiferromagnetic", "kind_of_order_is_decided_in_this_method": false, "net_moment_μB_per_formula_unit": 0.0, "site_moments_μB": {"W": [0.1, -0.1, 0.0], "Co1": [1.32, -1.32, 1.05, -1.05], "Co2": [1.36, -1.36, 1.3, -1.3], "Ir": [0.03, -0.03]}, "with_spin_orbit": {"sizes_of_spin_moments_μB": {"Co": {"from": 1.04, "to": 1.35}}}, "without_it_on_the_same_k_points": {"sizes_of_spin_moments_μB": {"Co": {"from": 1.04, "to": 1.36}}}, "list_of_orders": [{"order": "parallel spins", "energy_meV_per_magnetic_atom": 0}, {"order": "the ground state's order (spins opposed in none of the Co1–Co2 pairs at 2.58 Å and half at 2.70 Å)", "energy_meV_per_magnetic_atom": 0.7}, {"order": "spins opposed in none of the Co1–Co2 pairs at 2.58 Å and all at 2.70 Å", "energy_meV_per_magnetic_atom": 19.2}, {"order": "spins opposed in 1/3 of the Co1–Co2 pairs at 2.58 Å and none at 2.70 Å", "energy_meV_per_magnetic_atom": 29}]}, "ground_state": {"method": "r²SCAN", "program": "dft", "energy_above_hull_meV_per_atom": 85}, "notes_on_the_results": {"notes": ["By their coarse meshes of k-points, the list's energies can be several meV off.", "Another structure of this formula, one from OQMD in space group Cmcm, lies 35 meV per atom below the crystal.", "The magnetic order is undecided, since the lowest states are too close to rank with confidence. One of them has a net moment of 1.7 μB per formula unit, and the values are for another. Spins are parallel out to 2.59 Å, and opposed in half of the Co1–Co2 pairs at 2.70 Å and in none of the Co1–Co1 pairs at 3.68 Å.", "This is the lowest state found from 15 collinear starts. The list's distances and energies, per Co, are from rougher runs with fewer k-points, on the structure relaxed from parallel spins. With the two compared states relaxed and with the full k-points, this state lies 0.5 meV per Co below parallel spins. The list leaves out further states, from +46 up.", "In its magnetic order, a distortion strains the crystal by up to 0.3%, which is averaged out in the structure that is given."]}}